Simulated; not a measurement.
{"formula": "AgRu(SO4)2", "space_group": "C2/m", "property": "surface energy and band edges", "of": {"face": "(0 0 1)", "termination": "half a plane of Ag, with O at 0.80 Å beneath it as cut"}, "method": {"name": "r²SCAN on a slab, with HSE06 for the band edges that are marked so", "program": "dft", "known_error": "Magnets with a gap are untested, and on ten faces of other crystals ionisation energies were on average 0.8 eV too low in r²SCAN and 0.4 eV off in HSE06, and up to 1.7 and 1.1 too low."}, "notes": ["The slab was started in the crystal's magnetic order, and no other was tried at the face.", "The moments are sizes, for each element's outermost atoms, however deep those lie. Each is within a sphere whose radius is about 0.4 of its atom's shortest bond, so a change in that bond at the face changes the value by that alone.", "The cut leaves half of one plane on each side, and a face that ends in a whole plane can have very different values.", "The cut breaks 14.4 Ag–O (2.42 to 2.58 Å) bonds per nm², for the two new faces together.", "The slab's atoms weren't shaken in DFT, so any distortion that orders the orbitals at the face may have been missed. In our tests with a U on six faces whose ions have a choice of orbitals, shaking lowered two surface energies, by 12 and 23%.", "The slab is bare and stoichiometric. A learned potential (PET-OMat) chose its cut and starting positions, from which r²SCAN relaxed it, with its middle held. A reconstruction may have been missed.", "The remaining notes are on the crystal's structure and ground state.", "r²SCAN can choose the wrong magnetic order, or give one to a crystal that really has none."], "caution": "The crystal's structure or ground state is in some doubt; see the notes after the results.", "values": {"surface_energy_J_per_m2": 0.38, "ionisation_energy_eV": 4.91, "electron_affinity_eV": 4.17, "ionisation_energy_hse06_eV": 6.0, "electron_affinity_hse06_eV": 3.62, "gap_at_face_eV": 0.74, "tensile_surface_stress_averaged_over_directions_N_per_m": -0.1, "outer_atoms_move_out_from_slab_middle_A": {"Ag": -0.23}, "moment_within_spheres_of_topmost_atoms_μB": {"Ru": 0.61}, "their_moment_within_spheres_in_the_crystal_μB": {"Ru": 0.62}}, "structure": {"cell": {"a": 8.05, "b": 5.175, "c": 7.312, "beta": 89.38}, "sites": [["Ag", "2a", 0, 0, 0], ["Ru", "2c", 0, 0, 0.5], ["S", "4i", 0.3619, 0, 0.2859], ["O", "4i", 0.252, 0, 0.4476], ["O", "4i", 0.2829, 0, 0.1099], ["O", "8j", 0.0248, 0.2666, 0.7026]], "relaxed_in": "r²SCAN", "starting_structure": "a calculated one, made by putting other elements into a structure from the Materials Project or the Crystallography Open Database and relaxing it with the learned potential PET-OMat", "slab": {"atoms": 144, "thickness_A": 21.9, "surface_cell": {"a": 9.57, "b": 9.57, "gamma": 65.5}}}, "ground_state": {"method": "r²SCAN", "program": "dft", "energy_above_hull_meV_per_atom": 0, "magnetic_order": "antiferromagnetic"}, "notes_on_the_results": {"notes": ["The remaining notes are on the crystal's structure and ground state.", "Without a U, the gap in r²SCAN of a compound with moments on an open d shell can be several times too narrow.", "The ground state leaves out spin–orbit coupling, which is strong on Ru, and can change or remove the moments, and with them the order and any gap."]}, "run_times": {"this_property": ["The learned potential PET-OMat, first guess at the structure, which DFT may not use (24 atoms): 13 s on 4 vCPUs (AMD EPYC).", "The learned potential PET-OMat, screening and relaxations of candidate slabs, 4 runs: from 1.9 min (at most 96 atoms, 1 face) to 14 min (at most 96 atoms, 11 faces) on 16 vCPUs, summing to 24 min.", "r²SCAN relaxation in a fixed cell (96 atoms, 9 k-points, spin-polarised, cell with vacuum, 15 steps): 5.9 min on 16 vCPUs (AMD EPYC).", "r²SCAN single point, 2 runs (spin-polarised): 12 s (24 atoms, 117 k-points) and 76 s (96 atoms, 9 k-points, cell with vacuum) on 16 vCPUs (AMD EPYC).", "r²SCAN single point (48 atoms, 45 k-points, spin-polarised): 67 s on 4 vCPUs (AMD EPYC 9R45).", "r²SCAN relaxation in a fixed cell, 6 runs (spin-polarised, cell with vacuum): from 3.2 min (96 atoms, 6 k-points, 8 steps) to 7.2 min (72 atoms, 40 k-points, 7 steps) on 16 vCPUs (AMD EPYC), summing to 33 min.", "r²SCAN single point, 9 runs (spin-polarised): from 67 s (96 atoms, 4 k-points, cell with vacuum) to 9.2 min (72 atoms, 96 k-points, cell with vacuum) on 16 vCPUs (AMD EPYC), summing to 33 min.", "r²SCAN single point with band energies, 4 runs (spin-polarised): from 8 s (24 atoms, 30 k-points, bands at 1 k-point) to 7.2 min (144 atoms, 9 k-points, bands at 14 k-points, cell with vacuum) on 16 vCPUs (AMD EPYC), summing to 11 min.", "HSE06 single point with band energies (24 atoms, 30 k-points, bands at 2 k-points, spin-polarised): 62 s on 16 vCPUs (AMD EPYC).", "HSE06 single point, 3 runs (spin-polarised, cell with vacuum): from 6.7 min to 18 min (both of those: 96 atoms, 4 k-points) on 16 vCPUs (AMD EPYC), summing to 35 min.", "Together these used 39 vCPU-hours.", "These runs were for 3 cuts of its faces together."]}}